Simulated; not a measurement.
{"formula": "Cr7C3", "space_group": "Pnma", "property": "formation and cohesive energy", "units": {"formation energy": "eV per atom", "cohesive energy": "eV per atom"}, "notes": ["The measured volume is a single paper's, mostly at room temperature, and other papers' can differ from it by 1 or 2%.", "These energies are for 0 K, without zero-point motion, and without spin–orbit coupling unless their method names it.", "The starting structure is a measured one from the Crystallography Open Database, with 40 atoms in the primitive cell.", "Each ground state has the lowest of a few collinear magnetic orders, which needn't be the real crystal's.", "A method without structure_from relaxed the crystal itself. Its time sums all of its runs on this crystal, with any search of magnetic orders. A method with structure_from starts from that ground state, whose runs its time leaves out, and so does one with relaxed_again_from, which then relaxes the crystal by its own method. Runs on elements and free atoms, which many crystals share, are mostly left out too. Machines differ, so like runs' times can differ severalfold. K-points are counted before symmetry."], "calculated": {"learned potentials": [{"method": "MACE-MPA-0 (a learned potential that was trained on PBE), at its own relaxed structure and not DFT's", "program": "UPET 0.3.1; MACE 0.3.16; ASE 3.30", "values": {"formation energy": -0.105}, "vCPU_hours": 0.44, "longest_run": "The learned potentials MACE-MPA-0, PET-MAD, PET-OMat and PET-OMATPES, relaxation in each (80 atoms): 65 s on 4 vCPUs (Intel Xeon)", "time_is_shared_with": ["PET-OMATPES", "PET-OMat"]}, {"method": "PET-OMat (a learned potential that was trained on PBE), at its own relaxed structure and not DFT's", "program": "UPET 0.3.1; MACE 0.3.16; ASE 3.30", "values": {"formation energy": -0.132}, "vCPU_hours": 0.44, "longest_run": "The learned potentials MACE-MPA-0, PET-MAD, PET-OMat and PET-OMATPES, relaxation in each (80 atoms): 65 s on 4 vCPUs (Intel Xeon)", "time_is_shared_with": ["PET-OMATPES", "MACE-MPA-0"]}, {"method": "PET-OMATPES (a learned potential that was trained on r²SCAN), at its own relaxed structure and not DFT's", "program": "UPET 0.3.1; MACE 0.3.16; ASE 3.30", "notes": ["In our tests against r²SCAN, PET-OMATPES's formation energies were typically 0.2 eV too low for each Cr (with a scatter of 0.15)."], "values": {"formation energy": -0.103}, "vCPU_hours": 0.44, "longest_run": "The learned potentials MACE-MPA-0, PET-MAD, PET-OMat and PET-OMATPES, relaxation in each (80 atoms): 65 s on 4 vCPUs (Intel Xeon)", "time_is_shared_with": ["PET-OMat", "MACE-MPA-0"]}], "the local density approximation": [{"method": "LDA", "program": "our DFT code", "notes": ["Its PAW files were made for PBE, and in tests two programs' LDA formation energies typically differed by 0.01 eV per atom, and by 0.02 in oxides."], "values": {"formation energy": -0.204}, "volume_above_measured_percent": -7.8, "magnetic_order": "none", "vCPU_hours": 4.7, "longest_run": "Our DFT code, LDA single point (80 atoms, 48 k-points, spin-polarised, light settings): 3.6 min on 16 vCPUs (Intel Xeon)"}], "GGAs": [{"method": "BLYP", "program": "our DFT code", "values": {"formation energy": -0.009}, "volume_above_measured_percent": 1.2, "magnetic_order": "none", "vCPU_hours": 9.5, "longest_run": "Our DFT code, BLYP relaxation (40 atoms, 108 k-points, spin-polarised, 10 steps): 3.4 min on 16 vCPUs (AMD EPYC)"}, {"method": "PBE", "program": "VASP 6.6.1", "values": {"formation energy": -0.106}, "volume_above_measured_percent": -2.6, "magnetic_order": "none"}, {"method": "PBE", "program": "our DFT code", "values": {"formation energy": -0.109}, "volume_above_measured_percent": -2.6, "magnetic_order": "none", "vCPU_hours": 8.4, "longest_run": "Our DFT code, PBE single point (40 atoms, 80 k-points, spin-polarised, light settings): 3.0 min on 16 vCPUs (Intel Xeon)"}, {"method": "PBEsol", "program": "our DFT code", "values": {"formation energy": -0.189}, "volume_above_measured_percent": -5.6, "magnetic_order": "none", "vCPU_hours": 5.2, "longest_run": "Our DFT code, PBEsol single point (40 atoms, 120 k-points, spin-polarised, light settings): 2.1 min on 16 vCPUs (Intel Xeon)"}, {"method": "PBEsol", "program": "VASP 6.6.1", "values": {"formation energy": -0.189}, "volume_above_measured_percent": -5.5, "magnetic_order": "none"}, {"method": "revPBE", "program": "our DFT code", "values": {"formation energy": -0.076}, "volume_above_measured_percent": -1.4, "magnetic_order": "none", "vCPU_hours": 12, "longest_run": "Our DFT code, revPBE relaxation (40 atoms, 120 k-points, spin-polarised, 10 steps): 4.6 min on 16 vCPUs (Intel Xeon)"}, {"method": "RPBE", "program": "our DFT code", "values": {"formation energy": -0.063}, "volume_above_measured_percent": -0.9, "magnetic_order": "none", "vCPU_hours": 16, "longest_run": "Our DFT code, RPBE single point (40 atoms, 80 k-points, spin-polarised, light settings): 9.1 min on 32 vCPUs (AMD EPYC)"}], "GGAs with dispersion forces": [{"method": "BEEF-vdW", "program": "VASP 6.6.1", "values": {"formation energy": -0.066}, "volume_above_measured_percent": -2.3, "magnetic_order": "none"}, {"method": "optB86b-vdW", "program": "VASP 6.6.1", "values": {"formation energy": -0.161}, "volume_above_measured_percent": -4.0, "magnetic_order": "none"}, {"method": "optB88-vdW", "program": "VASP 6.6.1", "values": {"formation energy": -0.121}, "volume_above_measured_percent": -2.7, "magnetic_order": "none"}, {"method": "PBE+D3", "program": "our DFT code", "values": {"formation energy": -0.146}, "volume_above_measured_percent": -5.0, "magnetic_order": "none", "vCPU_hours": 6.9, "longest_run": "Our DFT code, PBE+D3 single point (40 atoms, 80 k-points, spin-polarised, light settings): 2.9 min on 16 vCPUs (Intel Xeon)"}, {"method": "rev-vdW-DF2", "program": "VASP 6.6.1", "values": {"formation energy": -0.155}, "volume_above_measured_percent": -3.9, "magnetic_order": "none"}, {"method": "revPBE+D3", "program": "our DFT code", "values": {"formation energy": -0.159}, "volume_above_measured_percent": -6.0, "magnetic_order": "none", "vCPU_hours": 8.1, "longest_run": "Our DFT code, revPBE+D3 single point (80 atoms, 48 k-points, spin-polarised, light settings): 2.7 min on 16 vCPUs (AMD EPYC)"}, {"method": "rVV10", "program": "VASP 6.6.1", "values": {"formation energy": -0.037}, "volume_above_measured_percent": -1.0, "magnetic_order": "none"}, {"method": "vdW-DF-cx", "program": "VASP 6.6.1", "values": {"formation energy": -0.191}, "volume_above_measured_percent": -4.9, "magnetic_order": "none"}, {"method": "vdW-DF2", "program": "VASP 6.6.1", "values": {"formation energy": 0.052}, "volume_above_measured_percent": 3.1, "magnetic_order": "none"}, {"method": "vdW-DF3-opt2", "program": "VASP 6.6.1", "values": {"formation energy": -0.161}, "volume_above_measured_percent": -4.2, "magnetic_order": "none"}, {"method": "BEEF-vdW, with its ensemble's spread", "program": "VASP 6.6.1", "relaxed_again_from": "r²SCAN", "uncertainty_of_the_calculation": {"formation energy": 0.12}, "values": {"formation energy": -0.066}}], "meta-GGAs": [{"method": "MS2", "program": "VASP 6.6.1", "notes": ["In our tests on magnetic metals, MS2's runs in VASP on one structure settled in states up to 0.17 eV per atom apart."], "values": {"formation energy": 0.081}, "volume_above_measured_percent": -4.0, "magnetic_order": "antiferromagnetic"}, {"method": "OFR2", "program": "VASP 6.6.1", "notes": ["In our tests this functional took one or more elements, which it isn't run on, to energies that seem too low by over 0.1 eV per atom. A compound could do the same."], "values": {"formation energy": -0.106}, "volume_above_measured_percent": -4.4, "magnetic_order": "none"}, {"method": "revTPSS", "program": "VASP 6.6.1", "notes": ["In our tests this functional took one or more elements, which it isn't run on, to energies that seem too low by over 0.1 eV per atom. A compound could do the same."], "values": {"formation energy": -0.151}, "volume_above_measured_percent": -4.9, "magnetic_order": "none"}, {"method": "r²SCAN", "program": "our DFT code", "values": {"formation energy": 0.074, "cohesive energy": 4.65}, "volume_above_measured_percent": -3.0, "magnetic_order": "antiferromagnetic", "vCPU_hours": 430, "H100_GPU_hours": 0.86, "longest_run": "Our DFT code, r²SCAN single point, with its SCF unconverged (40 atoms, 120 k-points, spin-polarised, light settings): 99 min on 4 vCPUs (Intel Xeon 6975P-C)"}, {"method": "r²SCAN", "program": "VASP 6.6.1", "values": {"formation energy": 0.077, "cohesive energy": 4.64}, "volume_above_measured_percent": -3.6, "magnetic_order": "antiferromagnetic, undecided"}, {"method": "r²SCAN+D3", "program": "our DFT code", "values": {"formation energy": 0.042}, "volume_above_measured_percent": -4.7, "magnetic_order": "antiferromagnetic", "vCPU_hours": 382, "longest_run": "Our DFT code, r²SCAN+D3 single point (40 atoms, 120 k-points, spin-polarised, light settings): 35 min on 16 vCPUs (Intel Xeon)"}, {"method": "r²SCAN+D4", "program": "our DFT code", "values": {"formation energy": 0.045}, "volume_above_measured_percent": -3.9, "magnetic_order": "antiferromagnetic", "vCPU_hours": 492, "longest_run": "Our DFT code, r²SCAN+D4 relaxation (40 atoms, 112 k-points, spin-polarised, 19 steps): 1.9 h on 16 vCPUs (Intel Xeon)"}, {"method": "r²SCAN+rVV10", "program": "our DFT code", "values": {"formation energy": 0.04, "cohesive energy": 4.9}, "volume_above_measured_percent": -4.0, "magnetic_order": "antiferromagnetic", "vCPU_hours": 499, "longest_run": "Our DFT code, r²SCAN+rVV10 relaxation (40 atoms, 112 k-points, spin-polarised, 15 steps): 2.3 h on 32 vCPUs (AMD EPYC)"}, {"method": "SCAN", "program": "VASP 6.6.1", "values": {"formation energy": 0.092}, "volume_above_measured_percent": -4.8, "magnetic_order": "antiferromagnetic, undecided"}], "hybrid functionals": [{"method": "B3LYP", "program": "our DFT code", "values": {"formation energy": 0.282}, "volume_above_measured_percent": 16.5, "magnetic_order": "ferrimagnetic", "vCPU_hours": 2673, "H100_GPU_hours": 0.86, "longest_run": "Our DFT code, B3LYP relaxation, unfinished (40 atoms, 54 k-points, spin-polarised): 10 h on 32 vCPUs (AMD EPYC)"}, {"method": "HSE06", "program": "our DFT code", "values": {"formation energy": 0.275}, "volume_above_measured_percent": 14.5, "magnetic_order": "ferrimagnetic", "vCPU_hours": 1118, "H100_GPU_hours": 0.86, "longest_run": "Our DFT code, HSE06 relaxation (40 atoms, 54 k-points, spin-polarised, 12 steps): 5.6 h on 32 vCPUs (AMD EPYC)"}, {"method": "HSEsol", "program": "our DFT code", "values": {"formation energy": 0.227}, "volume_above_measured_percent": 9.3, "magnetic_order": "ferrimagnetic", "vCPU_hours": 950, "H100_GPU_hours": 0.86, "longest_run": "Our DFT code, HSEsol relaxation (40 atoms, 54 k-points, spin-polarised, 12 steps): 5.6 h on 32 vCPUs (AMD EPYC)"}, {"method": "r²SCAN0", "program": "our DFT code", "values": {"formation energy": 0.294}, "volume_above_measured_percent": 18.5, "magnetic_order": "ferrimagnetic, undecided", "vCPU_hours": 1941, "H100_GPU_hours": 0.86, "longest_run": "Our DFT code, r²SCAN0 single point (40 atoms, 54 k-points, spin-polarised): 4.6 h on 32 vCPUs (AMD EPYC)"}]}, "without_a_value": [{"methods": ["r²SCANh in our DFT code", "r²SCAN in ABINIT"], "why": "It gave no result. It was stopped before it finished."}, {"methods": ["AM05 in VASP"], "why": "It ran, and gave no value of this that we count. Its report says: Elemental C couldn't be calculated in AM05, so there is no formation energy."}, {"methods": ["LAK in VASP"], "why": "It gave no result. The electrons did not reach self-consistency."}, {"methods": ["PBE+U in our DFT code"], "why": "Our set-up doesn't run it: PBE+U's Hubbard U and elements' energies were fitted to oxides, and don't hold in an alloy."}, {"methods": ["AFQMC on cohesion, on r²SCAN in our DFT code"], "why": "Our set-up doesn't run it: As it's set up here, AFQMC walks closed shells at one k-point, so it takes only an insulator without moments, and this crystal isn't one."}, {"methods": ["diffusion Monte Carlo on cohesion, on r²SCAN in our DFT code"], "why": "Our set-up doesn't run it: As it's set up here, diffusion Monte Carlo takes only an insulator without moments, and this crystal isn't one."}, {"methods": ["the RPA on formation and cohesion, on r²SCAN in our DFT code"], "why": "Our set-up doesn't run it: For the magnetic cell of this crystal, with 40 atoms in 374 Å³, one of the RPA's runs could outlast the 20 hours on 32 vCPUs that a run is given here. The time also goes by a cell's electrons and its symmetry, and is longer for a metal, a magnet or a narrow gap, which take a finer k-mesh here. That goes by its ground state in r²SCAN, and not by the real crystal."}], "notes_on_the_results": {"notes_on_several_methods": [{"methods": ["B3LYP", "HSE06", "HSEsol", "PBE0", "r²SCAN0"], "note": "Its relaxed structure has space group P2_12_12_1."}]}}